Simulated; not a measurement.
{"formula": "BaPd2As", "space_group": "I4_1/amd", "property": "Bader charges", "method": {"name": "r²SCAN+rVV10, with Bader's analysis of the density", "program": "our DFT code", "known_error": "In our tests on over 100 crystals, our DFT code's and VASP's mean charges of an element differed by 0.01 e in the median, and by about 0.3 e at most, in perchlorates, where our DFT code's match a calculation with all the electrons."}, "notes": ["A Bader charge is not an oxidation state: in a salt it's usually smaller, and in an alloy it also counts how the atoms share the space.", "Our own script averages the atoms' charges, and gives any maximum of the density on a bond between two like atoms of a non-metal or metalloid to those atoms.", "Electrons between the atoms, as in an electride, count as an atom's unless the density has a maximum there."], "structure": {"origin_choice": 2, "cell": {"a": 5.139, "c": 16.337}, "sites": [["Ba", "4a", 0, 0.75, 0.125], ["Pd", "8d", 0, 0, 0.5], ["As", "4b", 0, 0.25, 0.375]], "relaxed_in": "r²SCAN+rVV10", "starting_structure": "a calculated one from the Alexandria database"}, "values": {"mean_charges_e": {"Ba": 1.42, "Pd": -0.47, "As": -0.48}, "mean_basin_volumes_Å3": {"Ba": 30.0, "Pd": 25.7, "As": 26.5}}, "ground_state": {"method": "r²SCAN+rVV10", "program": "our DFT code", "energy_above_hull_meV_per_atom": 134, "magnetic_order": "none"}, "run_times": {"this_property": ["Our DFT code, r²SCAN+rVV10 single point with Bader charges (8 atoms, 392 k-points): 17 s on 4 vCPUs (AMD EPYC)."]}}